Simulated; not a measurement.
{"material": "amorphous LaAlO₃", "defect": "Cl in place of O", "method": "These results are calculated by density functional theory, in the hybrid HSE06 unless a key names another functional. The film is modelled by 6 periodic cells, with no surface, which were chosen from 8 for a low energy and a wide gap. First the learned potential PET-MAD-S 1.6 quenched them from the melt at about 60 K/ps, with springs to keep hot anions from pairing. r²SCAN then aged each by keeping whichever of over 100 local disturbances lowered it, and r²SCAN+rVV10 relaxed it to zero stress. Plain r²SCAN then relaxed its atoms once more. Each site is a random O atom of a cell. The film only relaxes about the defect, and isn't melted or annealed with it, so an impurity that was there during growth may be bonded otherwise. Our plane-wave PAW DFT code relaxed each charge at fixed volume and spin, first in r²SCAN (500 eV) from distorted starts and from the neighbouring charges' structures, and then in HSE06 (450 eV) from the best of those, at the k-point (¼, ¼, ¼), with Γ too for the band edges. Spin–orbit coupling and zero-point motion are left out. Charged cells have Kumagai and Oba's correction, and vertical levels that of Gake et al., both in our own code, with the film's dielectric constants from perturbation theory in r²SCAN, at Γ in one to three of its cells.", "known_error": "In our tests, mostly on vacancies, H and main-group guests in oxides and nitrides, a site's thermodynamic level in HSE06 moved by 0.05 eV in VASP at the same structures (root mean square), by 0.2 in a cell four times as large, and by 0.2 with 60% more starts, which moved a mean of six sites by 0.1. Most hardly moved, and a few by 1 eV or more. Those starts moved HSE06's vertical levels by 0.4 eV, and formation energies in both HSE06 and r²SCAN by 0.2, apart from two sites in Si₃N₄. Where we compared them, HSE06's gaps of such cells lay from about 1.5 eV under measured ones (SiO₂ and AlN) to about 1 over (Nb₂O₅), so whether a level near an edge is in a real film's gap isn't settled.", "check_against_measurements": "In HSE06, eleven vertical levels in amorphous oxides were 0.9 eV from measured absorption, photoemission and detrapping energies (root mean square), which misses our bar of 0.6, though an absorption also has the attraction that these leave out. The error in a change was 1.2 eV, against 2.1 for predicting none. HSE06's thermodynamic levels in two silicate glasses failed against redox potentials in melts: under 80% of pairs were in order, and changes were worse than predicting none. A melt compensates each charge and these cells don't, and the errors follow the defect's charge, by about 1 eV for each unit.", "definitions": "A level is the Fermi level at which two relaxed charges are equal in energy, whatever barrier lies between them. A vertical level keeps the atoms of its first charge, and has no attraction between electron and hole. Each method's edges are its own highest filled and lowest empty levels of the same cell with nothing added. They can be tail states, and they and the film's own traps can lie on the miscoordinated atoms that a fast quench leaves. U is the level at which a charge gains an electron less that at which it loses one. It is given only at sites where every carrier is on or beside the defect, so its mean needn't be the difference of the mean levels. A carrier counts as spread if under about half of it lies in a sphere of 15 atoms' volume. So small a cell can't hold a shallow, hydrogen-like state. A state with no unpaired electron is spin-restricted. Each method has its own state of each charge, which is the lowest that it found, except that one with a spread carrier has to be 0.7 eV lower to count, and one with a carrier trapped elsewhere 0.5 eV. Charges that weren't tried can be lower, as the film itself can trap further carriers. A bond is any contact within 0.45 Å of the covalent radii's sum that no third atom bridges at over 80°. Formation energies have the Fermi level at the method's own valence edge, and exchange atoms with Cl₂ molecules and O₂ molecules. They leave out what the glass itself gained, where undoing the defect shows a gain. An atom's spin or share is that in its Voronoi cell.", "charges_tried": ["+1", "0", "−1"], "site": "4 of 6", "place_angstrom": [3.19, 5.73, 7.82], "bonds_of_the_O_that_was_there_in_r2scan": "Al at 1.76, La at 2.27, La at 2.40 Å", "the_host_cells_atoms_by_number_of_bonds_in_r2scan": {"Al": {"4": 18, "5": 3}, "La": {"5": 1, "6": 6, "7": 10, "8": 4}, "O": {"3": 24, "4": 37, "5": 2}}, "structure_before_relaxing_made_from_the_r2scan_host": {"lattice_angstrom": [[11.902, 0.351, 0.035], [0.346, 11.219, -0.423], [0.026, -0.409, 11.36]], "positions_angstrom": {"Al1": [9.3, 8.89, 8.03], "Al2": [11.75, 7.16, 7.25], "Al3": [11.86, 4.49, 6.2], "Al4": [4.35, 1.67, 6.8], "Al5": [8.43, 8.56, 0.82], "Al6": [2.98, 4.96, 9.39], "Al7": [7.0, 9.37, 9.69], "Al8": [3.85, 4.18, 2.3], "Al9": [6.9, 2.57, 5.66], "Al10": [3.5, 7.81, 3.26], "Al11": [11.81, 8.93, 9.89], "Al12": [4.44, 10.61, 8.64], "Al13": [4.52, 2.49, 10.44], "Al14": [7.47, 3.2, 0.11], "Al15": [6.92, 3.77, 2.6], "Al16": [9.24, 3.97, 4.76], "Al17": [11.14, 1.96, 3.05], "Al18": [2.06, 10.48, 10.51], "Al19": [3.44, 1.39, 0.8], "Al20": [4.9, 1.44, 3.65], "Al21": [9.99, 2.93, 9.36], "La22": [5.13, 9.78, 1.43], "La23": [1.77, 1.89, 4.65], "La24": [2.36, 7.33, 0.39], "La25": [8.06, 5.72, 7.54], "La26": [3.8, 4.68, 5.91], "La27": [9.76, 8.42, 4.97], "La28": [6.03, 10.13, 5.41], "La29": [9.62, 0.05, 11.1], "La30": [11.67, 9.86, 2.2], "La31": [1.97, 9.15, 6.77], "La32": [8.18, 0.57, 3.15], "La33": [9.5, 5.98, 2.02], "La34": [11.05, 5.88, 10.09], "La35": [6.25, 5.96, 11.46], "La36": [5.01, 7.25, 8.21], "La37": [10.38, 0.74, 6.16], "La38": [7.34, 1.38, 8.5], "La39": [1.22, 1.65, 8.37], "La40": [0.93, 6.02, 3.69], "La41": [6.2, 6.78, 4.0], "La42": [1.05, 3.59, 0.58], "O43": [6.67, 6.02, 9.24], "O44": [5.27, 9.36, 9.53], "O45": [6.36, 11.12, 3.05], "O46": [8.87, 2.27, 10.58], "O47": [7.46, 8.31, 5.11], "O48": [4.96, 0.54, 7.99], "O49": [7.23, 2.28, 1.58], "O50": [0.37, 2.91, 2.79], "O51": [6.2, 2.88, 10.28], "O52": [7.64, 4.69, 0.99], "O53": [12.26, 10.57, 10.26], "O54": [4.11, 6.01, 10.33], "O55": [9.74, 10.0, 6.77], "O56": [2.66, 10.66, 8.82], "O57": [8.08, 4.72, 3.63], "O58": [3.86, 3.14, 0.79], "O59": [9.28, 10.05, 1.13], "O60": [11.23, 5.34, 0.81], "O61": [9.39, 4.5, 8.97], "O62": [1.52, 5.15, 10.35], "O63": [2.8, 2.41, 6.84], "O64": [12.05, 8.43, -0.02], "O65": [2.43, 5.17, 1.93], "O66": [9.97, 7.36, 7.38], "O67": [11.64, 3.03, 9.91], "O68": [3.3, 3.22, 9.47], "O69": [9.7, 1.56, 8.29], "O70": [3.51, 6.43, 4.32], "O71": [8.2, 3.64, 6.13], "O72": [6.38, 2.58, 3.97], "O73": [10.9, 7.7, 3.02], "O74": [7.8, 10.93, 9.62], "O75": [3.91, 0.74, 2.31], "O76": [11.94, 5.48, 7.62], "O77": [9.17, 7.18, 0.04], "O78": [2.93, 9.75, 0.13], "O79": [1.45, 4.36, 5.23], "O80": [5.48, 4.82, 2.44], "O81": [4.25, 0.88, 5.23], "O82": [11.83, 2.78, 6.47], "O83": [4.68, 8.94, 3.89], "O84": [0.63, 7.84, 8.44], "O85": [10.08, 10.42, 3.91], "O86": [5.85, 6.05, 6.28], "O87": [10.1, 9.11, 9.56], "O88": [4.31, 0.71, 10.6], "O89": [1.86, 8.15, 2.77], "O90": [4.45, 7.54, 1.73], "O91": [7.6, 8.51, 8.27], "O92": [3.75, 3.02, 3.64], "O93": [6.97, 8.97, -0.08], "O94": [0.71, -0.14, 6.87], "O95": [4.27, 9.36, 7.08], "O96": [5.56, 2.94, 6.74], "O97": [7.63, 7.64, 2.16], "O98": [1.78, 1.26, 0.33], "O99": [10.35, 1.06, 1.81], "O100": [12.06, 0.73, 3.94], "O101": [12.3, 7.82, 5.73], "O102": [7.41, 0.93, 6.06], "O103": [10.54, 5.09, 5.1], "O104": [9.74, 2.4, 4.11], "Cl105": [3.19, 5.73, 7.82]}}, "gap_in_hse06_ev": 5.37, "gap_in_r2scan_ev": 4.31, "levels": [{"charges": "+1/0", "above_valence_edge_in_hse06_ev": 4.82, "below_conduction_edge_in_hse06_ev": 0.55, "above_valence_edge_in_r2scan_ev": 4.18, "notes_on_hse06": ["Here a carrier lies mainly on the film's atoms beyond the defect's first neighbours at charge 0, in a trap that the film has anyway or that the defect made."]}, {"charges": "0/−1", "above_valence_edge_in_hse06_ev": 5.08, "below_conduction_edge_in_hse06_ev": 0.29, "above_valence_edge_in_r2scan_ev": 4.18, "notes_on_hse06": ["Here a carrier lies mainly on the film's atoms beyond the defect's first neighbours at charge 0 and −1, in a trap that the film has anyway or that the defect made."]}], "states_in_hse06": [{"charge": "+1", "unpaired_electrons": 0, "lowest_of_the_charges_tried_at_fermi_levels": "below 4.82 eV", "formation_energy_in_hse06_ev": -0.84, "formation_energy_in_r2scan_ev": -0.08, "correction_included_in_hse06_ev": 0.18, "bonds_of_the_added_Cl": "Al at 2.29, La at 2.88, La at 3.02, La at 3.36 Å", "unpaired_electrons_tried_in_either_method": [0], "starts": {"HSE06": 2, "r²SCAN": 9}, "largest_force_ev_per_angstrom": 0.013, "relaxed_positions_of_atoms_that_moved_over_0.15_angstrom": {"Al6": [3.07, 4.74, 9.67], "La25": [8.26, 5.49, 7.45], "La26": [3.94, 4.61, 5.57], "La27": [9.56, 8.46, 4.91], "La28": [5.96, 10.34, 5.26], "La35": [6.38, 6.01, 11.09], "La36": [5.67, 7.63, 7.48], "La41": [6.16, 6.9, 3.8], "O43": [6.64, 6.01, 8.9], "O44": [5.34, 9.32, 9.37], "O47": [7.18, 8.33, 5.4], "O54": [4.18, 5.62, 10.63], "O68": [3.38, 3.07, 9.41], "O70": [3.43, 6.57, 4.37], "O81": [4.23, 1.03, 5.23], "O83": [4.62, 9.08, 3.82], "O86": [5.88, 5.88, 5.9], "O95": [4.25, 9.47, 6.97], "O97": [7.84, 7.84, 2.38], "Cl105": [3.07, 6.15, 7.85]}}, {"charge": "0", "unpaired_electrons": 1, "carriers": "some trapped elsewhere in the film", "lowest_of_the_charges_tried_at_fermi_levels": "above 4.82 eV and below 5.08 eV", "formation_energy_in_hse06_ev": 3.98, "formation_energy_in_r2scan_ev": 4.1, "bonds_of_the_added_Cl": "Al at 2.29, La at 2.89, La at 3.03, La at 3.35 Å", "atoms_with_most_spin": [{"atom": "La27", "spin": 0.23, "from_the_added_atom_angstrom": 6.4, "bonds": "O at 2.30, O at 2.40, O at 2.41, O at 2.53, O at 2.65, O at 2.89 Å"}, {"atom": "La41", "spin": 0.19, "from_the_added_atom_angstrom": 5.2, "bonds": "O at 2.33, O at 2.37, O at 2.39, O at 2.56, O at 2.77, O at 2.96, O at 2.97, O at 3.06 Å"}, {"atom": "La25", "spin": 0.11, "from_the_added_atom_angstrom": 5.2, "bonds": "O at 2.27, O at 2.27, O at 2.37, O at 2.49, O at 2.73 Å"}], "other_minima": [{"uncorrected_energy_over_this_in_hse06_ev": 0.26, "unpaired_electrons": 1}], "unpaired_electrons_tried_in_either_method": [1], "starts": {"HSE06": 2, "r²SCAN": 20}, "largest_force_ev_per_angstrom": 0.011, "relaxed_positions_of_atoms_that_moved_over_0.15_angstrom": {"Al6": [3.01, 4.76, 9.67], "La25": [8.21, 5.53, 7.39], "La26": [3.95, 4.61, 5.57], "La27": [9.56, 8.42, 4.96], "La28": [5.94, 10.34, 5.25], "La35": [6.35, 6.04, 11.11], "La36": [5.66, 7.65, 7.52], "La41": [6.32, 6.86, 3.91], "La42": [0.95, 3.54, 0.67], "O43": [6.62, 6.04, 8.93], "O44": [5.34, 9.35, 9.36], "O47": [7.09, 8.4, 5.54], "O52": [7.49, 4.76, 0.92], "O54": [4.15, 5.63, 10.62], "O57": [8.21, 4.5, 3.45], "O68": [3.33, 3.08, 9.43], "O70": [3.43, 6.53, 4.39], "O80": [5.44, 4.85, 2.6], "O81": [4.2, 1.04, 5.22], "O86": [5.9, 5.86, 5.97], "O91": [7.68, 8.59, 8.4], "O95": [4.22, 9.49, 6.97], "O97": [7.79, 7.92, 2.36], "O103": [10.63, 4.98, 5.06], "Cl105": [3.05, 6.14, 7.85]}}, {"charge": "−1", "unpaired_electrons": 0, "carriers": "some trapped elsewhere in the film", "lowest_of_the_charges_tried_at_fermi_levels": "above 5.08 eV", "formation_energy_in_hse06_ev": 9.06, "formation_energy_in_r2scan_ev": 8.27, "correction_included_in_hse06_ev": 0.07, "bonds_of_the_added_Cl": "Al at 2.27, La at 2.78, La at 2.89, La at 3.30 Å", "trapped_pairs": [{"what": "a pair of electrons", "mainly_on": [{"atom": "Al18", "share": 0.23, "from_the_added_atom_angstrom": 5.2, "bonds": "O at 1.84, O at 1.85, O at 1.87, O at 1.88 Å"}, {"atom": "La24", "share": 0.13, "from_the_added_atom_angstrom": 4.1, "bonds": "O at 2.37, O at 2.44, O at 2.47, O at 2.47, O at 2.57, O at 2.74 Å"}, {"atom": "Al11", "share": 0.12, "from_the_added_atom_angstrom": 4.3, "bonds": "O at 1.75, O at 1.78, O at 1.80, O at 1.84 Å"}]}], "other_minima": [{"uncorrected_energy_over_this_in_hse06_ev": 0.12, "unpaired_electrons": 2}, {"uncorrected_energy_over_this_in_hse06_ev": 0.23, "unpaired_electrons": 2}, {"uncorrected_energy_over_this_in_hse06_ev": 0.3, "unpaired_electrons": 2, "carriers": "some away from the defect"}, {"uncorrected_energy_over_this_in_hse06_ev": 0.37, "unpaired_electrons": 2}, {"uncorrected_energy_over_this_in_hse06_ev": 0.4, "unpaired_electrons": 0}, {"uncorrected_energy_over_this_in_hse06_ev": 0.52, "unpaired_electrons": 2}], "unpaired_electrons_tried_in_either_method": [0, 2], "starts": {"HSE06": 7, "r²SCAN": 21}, "largest_force_ev_per_angstrom": 0.03, "relaxed_positions_of_atoms_that_moved_over_0.15_angstrom": {"Al2": [11.59, 7.02, 7.15], "Al3": [11.88, 4.42, 6.05], "Al6": [2.97, 4.92, 9.67], "Al10": [3.53, 7.76, 3.08], "Al11": [11.94, 9.05, 9.81], "Al12": [4.56, 10.89, 8.88], "Al13": [4.52, 2.46, 10.66], "Al18": [2.02, 10.38, 10.22], "Al19": [3.26, 1.01, 0.8], "La22": [5.27, 9.84, 1.51], "La24": [2.39, 7.76, 0.13], "La26": [3.92, 4.56, 5.62], "La28": [5.88, 10.07, 5.4], "La31": [1.91, 9.09, 7.08], "La36": [5.1, 7.35, 8.1], "O44": [5.33, 9.41, 9.28], "O50": [0.44, 2.73, 2.77], "O53": [12.14, 10.84, 9.83], "O54": [4.11, 6.11, 10.2], "O56": [2.83, 10.91, 8.65], "O58": [3.74, 2.98, 0.91], "O59": [9.13, 10.07, 1.16], "O61": [9.33, 4.57, 9.1], "O62": [1.52, 5.27, 10.51], "O64": [12.01, 8.75, 0.09], "O65": [2.37, 5.04, 2.01], "O66": [9.83, 7.3, 7.25], "O68": [3.35, 3.25, 9.63], "O69": [9.69, 1.73, 8.2], "O70": [3.6, 6.39, 4.16], "O76": [11.74, 5.34, 7.5], "O78": [3.28, 10.36, 0.16], "O82": [11.89, 2.71, 6.3], "O83": [4.76, 8.88, 3.69], "O84": [0.3, 7.55, 8.48], "O88": [4.44, 0.7, 10.73], "O89": [1.89, 8.15, 2.62], "O90": [4.4, 7.6, 1.5], "O95": [4.17, 8.98, 6.67], "O98": [1.69, 1.28, 0.05], "O103": [10.59, 5.02, 4.92], "Cl105": [2.62, 5.92, 7.67]}}]}